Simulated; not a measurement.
{"formula": "Sr3Pd4Si4", "space_group": "Immm", "property": "optical response and colour of a metal", "method": {"name": "r²SCAN", "program": "dft", "known_error": "In our tests on 21 metals, its reflectance near 633 nm missed the measured one by 4 percentage points in the median, but by 19 to 28 in copper, TiN and AuAl₂, and in an earlier test by 38 in VN."}, "notes": ["The spectrum is that of independent particles, without local fields or spin–orbit coupling. The free electrons' damping isn't calculated, but taken as 0.1 eV. The transitions between bands are smeared by 0.1 eV, and their lifetimes, which would smooth peaks and dips, are left out.", "The lowest plasmon is taken as the first energy at which ε₁ rises through zero with an ε₂ under 2, or under 5 if that zero is sharp. The strongest peak of energy loss can lie far higher. Over 8 eV ε₁ often grazes zero, so the plasmon can be many eV wide, and another zero could have counted. Its energy hasn't been tested against measurement."], "structure": {"cell": {"a": 4.274, "b": 4.44, "c": 24.287}, "sites": [["Sr", "2a", 0, 0, 0], ["Sr", "4j", 0.5, 0, 0.1459], ["Pd", "4i", 0, 0, 0.248], ["Pd", "4j", 0.5, 0, 0.3998], ["Si", "4i", 0, 0, 0.4518], ["Si", "4j", 0.5, 0, 0.2984]], "relaxed_in": "r²SCAN", "starting_structure": "a calculated one from the Open Quantum Materials Database"}, "values": {"unscreened_plasma_energy_of_free_electrons_eV": 3.88, "least_unscreened_plasma_energy_over_polarisations_eV": 2.5, "polarisation_of_plasmon_and_onset": "along a", "lowest_plasmon_eV": 13.14, "interband_onset_eV": null, "reflectance_percent": {"450 nm": 45, "550 nm": 57, "633 nm": 57, "650 nm": 57}, "permittivity_at_633_nm": {"ε1": -7.0, "ε2": 9.3}, "interband_ε2": {"0.5 eV": 59, "0.75 eV": 39, "1 eV": 29, "1.25 eV": 27, "1.5 eV": 16, "2 eV": 8.7, "3 eV": 6.1, "5 eV": 5.6}, "plasmonic_quality_−ε1/ε2_at_633_nm": 0.75, "colour_CIELAB": {"L*": 80, "a*": -3, "b*": 10, "C*": 11}, "sunlight_absorbed_by_an_opaque_piece_percent": 40, "daylight_through_a_10_nm_film_percent": 42, "width_of_hyperbolic_range_eV": 0.0, "absorption_of_a_small_sphere_in_water_um2_per_um3": {"400 to 700 nm": 32, "700 to 1350 nm": 8.6}, "mean_interband_ε2_from_800_to_2500_nm": 32}, "ground_state": {"method": "r²SCAN", "program": "dft", "energy_above_hull_meV_per_atom": 16, "magnetic_order": "none"}, "notes_on_the_results": {"notes": ["A reflectance is a flat surface's at normal incidence, and the colour is that of its mirror reflection in daylight. They and ε are means over polarisations. The film is free-standing, and the sunlight is AM1.5G. The sphere is far smaller than the wavelength, and a value for a range is a mean over photon energy.", "The crystal is so anisotropic that the film is calculated from the whole tensor of ε, and not from its mean. The film's value is the daylight that passes through flat grains which are much wider than the wavelength, averaged over all their orientations, for unpolarised light that falls face on. A single crystal 10 nm thick would pass 36 to 46%, depending on its orientation. A film whose grains are far smaller than its thickness would pass 43%, by Bruggeman's effective medium. We haven't tested either model of the grains against a measured film, and grains of a size between them can give a value outside both.", "The free electrons' plasma energy is 3.88 eV (4.8 along a, 4.0 along b and 2.5 along c). The plasmon is given for light polarised along a, where the crystal conducts best. That polarisation's ε₁ first rises through zero at 3.17 eV, but with an ε₂ of 4.4 that is too damped to count as a plasmon. With such a loss a zero counts only if its width is under a fifth of its energy, and this one's width is 1.24 eV. The lowest zero that is sharp, or has little loss, is the plasmon at 13.14 eV.", "For light polarised along a, the ε₂ of the transitions between bands is already over 1 at 0.3 eV, the lowest energy that is looked at, so no onset is given. A clear window, in which it stays under 1 just above the plasmon, is looked for only where the plasmon lies under 5 eV.", "At 633 nm, by axis, ε is −9.0 + 12i along a, 4.9 + 6.3i along b and −17 + 9.8i along c. Depending on the polarisation, it reflects 64% along a, 28% along b and 80% along c, a contrast of 52 points.", "Between 0.5 and 5 eV, a small sphere of it in water absorbs with its most prominent peak at 2.98 eV, where its cross-section for each volume is 57 μm² per μm³ and ε is −2.6 + 2.9i for the polarisation that absorbs most. The sphere's plasmon needs ε₁ near −3.5 and a small ε₂.", "From 1.56 eV to 3.41 eV, ε₁ is negative for one polarisation and positive for another, and that is the widest of several such stretches. But to count as hyperbolic it has to be larger in size than ε₂ in both, and no such range is 0.05 eV wide. Within that stretch it comes nearest at 1.92 eV, where ε is −8.9 + 13i along a, 4.6 + 5.8i along b and −18 + 11i along c."]}, "run_times": {"this_property": ["r²SCAN single point with independent-particle optics (11 atoms, 280 k-points, 164 bands, k·p interpolation between the k-points): 2.5 min on 4 vCPUs (AMD EPYC)."]}}